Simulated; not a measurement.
{"formula": "Mn2NbSe6", "space_group": "C2/m", "property": "orbital make-up of the electronic states", "method": {"name": "r²SCAN+rVV10, with Löwdin's projections of the states", "program": "our DFT code", "known_error": "In our tests on 61 crystals, our DFT code and VASP agreed within 0.05 eV on a centre and 1 point on a share nine times in ten, but another choice of orbitals often changes a share by 10 to 60% of itself, and typically moves a centre by 0.1 eV, or by 0.3 for an early metal's d and 0.7 for a metal's p."}, "notes": ["Our DFT code projects the states on free atoms' orbitals, made orthogonal by Löwdin's method, and our own script averages over energy, so counts and shares are approximate.", "A shell's centre is the mean energy of the middle 80% of its filled states, over all its element's atoms, and its marks are the means around their 10% and 90% points. Its count includes its share of the bonds, so a formally empty shell has one too.", "Energies are from the Fermi level, and states are counted down to −12 eV, or −17 for Nb 4d and Se 4p. A shell may have gaps between its marks, so its centre is a mean and needn't be a level. Weight in a distant band can pull a mark far out, and the centre too.", "Densities of states are of both spins, and are converged to about 5%, except beside narrow peaks and in dips. Those at the Fermi level are averaged over about 0.1 eV, so beside a steep edge they take in its tail.", "The rest of the states lies in shells that aren't named, such as most elements' outer s, or in no orbital, as between the atoms. Most metals' empty p shells aren't projected on, so their neighbours' counts and shares take in part of that weight.", "These states are calculated without spin–orbit coupling, which would split Se 4p.", "The remaining notes are on the crystal's structure and ground state.", "Without a U, r²SCAN+rVV10 can turn an insulating sulfide or selenide with moments into a metal, as r²SCAN did GaV₄S₈ in our tests, though most such metals had no gap in HSE06 either.", "r²SCAN+rVV10 can give a metal moments that are too large, or that the real one lacks, and can choose the wrong order."], "structure": {"cell": {"a": 13.425, "b": 3.561, "c": 8.561, "beta": 106.36}, "sites": [["Mn", "4i", 0.3322, 0, 0.6672], ["Nb", "2a", 0, 0, 0], ["Se", "4i", 0.1448, 0, 0.5235], ["Se", "4i", 0.1967, 0, 0.1415], ["Se", "4i", 0.4735, 0, 0.2061]], "relaxed_in": "r²SCAN+rVV10", "starting_structure": "a calculated one from the Alexandria database"}, "values": {"filled_shells": {"Mn 3d": {"electrons_per_atom": 5.3, "centre_eV": -3.75, "lower_mark_eV": -5.1, "upper_mark_eV": -2.2}, "Nb 4d": {"electrons_per_atom": 3.9, "centre_eV": null, "lower_mark_eV": null, "upper_mark_eV": -0.8}, "Se 4p": {"electrons_per_atom": 4.5, "centre_eV": -3.33, "lower_mark_eV": -5.4, "upper_mark_eV": -1.3}}, "states_at_the_fermi_level_per_eV_per_atom": 0.34, "mean_states_per_eV_per_atom_in_ranges_from_the_fermi_level": {"−1.5 to 0 eV": 0.33, "−0.3 to 0 eV": 0.28, "0 to 0.3 eV": 0.52, "0 to 1.5 eV": 0.72}, "shares_at_the_fermi_level_percent": {"Se 4p": 51, "Nb 4d": 24, "Mn 3d": 20, "the rest": 4}, "states_at_the_fermi_level_per_eV_per_atom_of_its_element": {"Mn 3d": 0.3, "Nb 4d": 0.74, "Se 4p": 0.26}}, "ground_state": {"method": "r²SCAN+rVV10", "program": "our DFT code", "energy_above_hull_meV_per_atom": 43, "magnetic_order": "ferromagnetic"}, "notes_on_the_results": {"notes": ["Part of Nb 4d lies far down, among the s bands, which pull its lower mark down to −9.0 eV, and can pull its centre too, which comes out at −3.50 eV, so neither is given as a value.", "Within 1.5 eV of the Fermi level the density of states, per eV and atom and averaged over about 0.1 eV, is highest (1.42) at the upper end of that range. Within 1.5 eV of the Fermi level it is lowest (0.23) at −0.55 eV."]}, "run_times": {"this_property": ["Our DFT code, r²SCAN+rVV10 single point with density of states (9 atoms, 500 k-points, 2,888-point k-mesh for the density of states, spin-polarised): 2.8 min on 16 vCPUs (AMD EPYC)."]}}